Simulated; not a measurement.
{"formula": "Ti3Zn2Al4", "space_group": "C2/m", "property": "orbital make-up of the electronic states", "method": {"name": "r²SCAN, with Löwdin's projections of the states", "program": "our DFT code", "known_error": "In our tests on 61 crystals, our DFT code and VASP agreed within 0.05 eV on a centre and 1 point on a share nine times in ten, but another choice of orbitals often changes a share by 10 to 60% of itself, and typically moves a centre by 0.1 eV, or by 0.3 for an early metal's d and 0.7 for a metal's p."}, "notes": ["Our DFT code projects the states on free atoms' orbitals, made orthogonal by Löwdin's method, and our own script averages over energy, so counts and shares are approximate.", "A shell's centre is the mean energy of the middle 80% of its filled states, over all its element's atoms, and its marks are the means around their 10% and 90% points. Its count includes its share of the bonds, so a formally empty shell has one too.", "In our tests against measurement (in arXiv:1505.05245 and arXiv:2007.11150), r²SCAN put the d states of Zn and Cd 1.6 to 3.2 eV too high.", "Energies are from the Fermi level, and states are counted down to −17 eV. A shell may have gaps between its marks, so its centre is a mean and needn't be a level. Weight in a distant band can pull a mark far out, and the centre too.", "Densities of states are of both spins, and are converged to about 5%, except beside narrow peaks and in dips. Those at the Fermi level are averaged over about 0.1 eV, so beside a steep edge they take in its tail.", "The rest of the states lies in shells that aren't named, such as most elements' outer s, or in no orbital, as between the atoms. Most metals' empty p shells aren't projected on, so their neighbours' counts and shares take in part of that weight."], "values": {"filled_shells": {"Ti 3d": {"electrons_per_atom": 3.1, "centre_eV": -1.67, "lower_mark_eV": -4.8, "upper_mark_eV": -0.4}, "Zn 3d": {"electrons_per_atom": 9.9, "centre_eV": -7.92, "lower_mark_eV": -8.2, "upper_mark_eV": -7.6}, "Al 3p": {"electrons_per_atom": 2.7, "centre_eV": -3.53, "lower_mark_eV": -7.5, "upper_mark_eV": -1.2}}, "states_at_the_fermi_level_per_eV_per_atom": 0.39, "mean_states_per_eV_per_atom_in_ranges_from_the_fermi_level": {"−1.5 to 0 eV": 0.54, "−0.3 to 0 eV": 0.36, "0 to 0.3 eV": 0.44, "0 to 1.5 eV": 0.77}, "shares_at_the_fermi_level_percent": {"Ti 3d": 79, "Al 3p": 11, "Zn 3d": 1, "the rest": 9}, "states_at_the_fermi_level_per_eV_per_atom_of_its_element": {"Ti 3d": 0.92, "Zn 3d": 0.014, "Al 3p": 0.099}}, "structure": {"cell": {"a": 9.449, "b": 4.278, "c": 7.968, "beta": 120.06}, "sites": [["Ti", "2a", 0, 0, 0], ["Ti", "4i", 0.3354, 0, 0.3318], ["Zn", "4i", 0.3879, 0, 0.7195], ["Al", "4i", 0.06, 0, 0.3895], ["Al", "4i", 0.2813, 0, 0.9421]], "relaxed_in": "r²SCAN", "starting_structure": "a calculated one from the Alexandria database"}, "ground_state": {"method": "r²SCAN", "program": "our DFT code", "energy_above_hull_meV_per_atom": 50, "magnetic_order": "none"}, "notes_on_the_results": {"notes": ["Within 1.5 eV of the Fermi level the density of states, per eV and atom and averaged over about 0.1 eV, is highest (1.45) at +0.55 eV. It stays above half of that from +0.33 to +0.78 eV. Within 1.5 eV of the Fermi level it is lowest (0.35) at −0.15 eV."]}, "run_times": {"this_property": ["Our DFT code, r²SCAN single point with density of states (9 atoms, 9×9×9 k-mesh, 17×17×17 k-mesh for the density of states): 41 s on 16 vCPUs (AMD EPYC)."]}}